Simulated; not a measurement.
{"formula": "SrBiCuOSe2", "space_group": "P2_1/m", "property": "Seebeck coefficient against doping and temperature", "of": {"carriers": "electrons"}, "method": {"name": "Boltzmann equation at a constant relaxation time, on r²SCAN's bands with spin–orbit coupling", "program": "The DFT code and BoltzTraP2 26.3.1", "known_error": "In our tests on 18 doped crystals with gaps under 1 eV in r²SCAN, it missed 76 measured coefficients by 24 μV/K in the median, and nine in ten by under 100."}, "notes": ["BoltzTraP2 interpolated the bands from 230 k-points that symmetry leaves distinct, and misses further points near the edges by about 1 meV.", "Each mass is that of one parabolic band with as many electrons and the same conductivity or Seebeck coefficient. Those are of the electrons alone, and count the undoped crystal's own among them.", "While one sign of carrier conducts, the coefficient depends on how the relaxation time changes with energy, and not on its length. The second set of values has scattering in proportion to the density of states, which in doped crystals missed measurements by more, nearly always falling short, and sometimes had the wrong sign.", "The highest power factor is sought among the dopings of 10¹⁷ to 10²¹ per cm³ that give the coefficient the carriers' own sign, and leave the Fermi level within 0.5 eV of the gap.", "Doping only moves the Fermi level in the static crystal's bands, which is crude at 10²¹ per cm³. Phonon drag and polarons are left out, and whether the crystal can be so doped or so heated isn't calculated.", "The remaining notes are on the crystal's structure and ground state.", "r²SCAN puts Cu's and Ag's filled d levels too high, so such a compound's gap is typically 0.6 to 1.1 eV too narrow, and can close.", "With spin–orbit coupling a gap in r²SCAN is usually too narrow, so it needn't be nearer the real one than the gap without."], "caution": "Some of these results are doubtful; see the notes after them.", "structure": {"cell": {"a": 7.664, "b": 4.055, "c": 9.259, "beta": 113.89}, "sites": [["Sr", "2e", 0.1496, 0.25, 0.4122], ["Bi", "2e", 0.6108, 0.25, 0.2031], ["Cu", "2e", 0.8705, 0.25, 0.9679], ["O", "2e", 0.8295, 0.25, 0.4267], ["Se", "2e", 0.131, 0.25, 0.8724], ["Se", "2e", 0.5878, 0.25, 0.71]], "relaxed_in": "r²SCAN", "starting_structure": "a calculated one from the Open Quantum Materials Database"}, "values": {"net_doping_per_cm3": [1e+18, 1e+19, 1e+20, 1e+21], "seebeck_coefficient_microvolt_per_K": {"300 K": [-541, -343, -148, -9], "600 K": [-596, -401, -203, -24], "900 K": [-366, -417, -235, -49]}, "seebeck_coefficient_with_scattering_by_density_of_states_microvolt_per_K": {"300 K": [-525, -327, -135, -4], "600 K": [-580, -382, -184, -2], "900 K": [-477, -405, -213, -15]}, "seebeck_coefficient_by_axis_microvolt_per_K": {"best conducting": {"300 K": [-542, -343, -148, -13], "600 K": [-598, -402, -204, -27], "900 K": [-411, -422, -237, -50]}, "second": {"300 K": [-542, -344, -149, 49], "600 K": [-584, -394, -194, 20], "900 K": [-109, -377, -220, -35]}, "third": {"300 K": [-492, -295, -112, -28], "600 K": [-545, -375, -186, -140], "900 K": [346, -295, -274, -194]}}, "conductivity_over_relaxation_time_1e18_per_ohm_m_s": {"300 K": [0.047, 0.47, 4.5, 24], "600 K": [0.041, 0.4, 3.9, 22], "900 K": [0.11, 0.36, 3.2, 19]}, "conductivity_over_relaxation_time_by_axis_1e18_per_ohm_m_s": {"best conducting": {"300 K": [0.13, 1.2, 12, 68], "600 K": [0.11, 1.1, 10, 62], "900 K": [0.27, 0.96, 8.7, 54]}, "second": {"300 K": [0.015, 0.15, 1.5, 4.9], "600 K": [0.013, 0.13, 1.2, 4.6], "900 K": [0.041, 0.11, 0.97, 4.5]}, "third": {"300 K": [0.0005, 0.0048, 0.035, 0.12], "600 K": [0.00032, 0.0031, 0.027, 0.17], "900 K": [0.0021, 0.003, 0.024, 0.23]}}, "undoped_seebeck_coefficient_microvolt_per_K": {"600 K": -458, "900 K": -301}, "undoped_seebeck_coefficient_with_scattering_by_density_of_states_microvolt_per_K": {"600 K": -686, "900 K": -470}, "undoped_seebeck_coefficient_by_axis_microvolt_per_K": {"best conducting": {"600 K": -534, "900 K": -362}, "second": {"600 K": -65, "900 K": 11}, "third": {"600 K": 478, "900 K": 452}}, "undoped_conductivity_over_relaxation_time_1e18_per_ohm_m_s": {"600 K": 0.004, "900 K": 0.09}, "undoped_conductivity_over_relaxation_time_by_axis_1e18_per_ohm_m_s": {"best conducting": {"600 K": 0.01, "900 K": 0.23}, "second": {"600 K": 0.0018, "900 K": 0.039}, "third": {"600 K": 8.9e-05, "900 K": 0.0024}}, "undoped_carriers_of_each_sign_per_cm3": {"600 K": 7.9e+16, "900 K": 2.1e+18}, "fermi_level_above_the_conduction_band_bottom_eV": {"300 K": [-0.11, -0.05, 0.03, 0.25], "600 K": [-0.26, -0.14, -0.01, 0.24], "900 K": [-0.35, -0.25, -0.06, 0.22]}, "conductivity_mass_in_electron_masses": {"300 K": [0.6, 0.6, 0.63, 1.2], "600 K": [0.69, 0.7, 0.73, 1.3], "900 K": [0.83, 0.83, 0.87, 1.5]}, "seebeck_mass_in_electron_masses": {"300 K": [1.5, 1.4, 1.3, 0.29], "600 K": [1.1, 1.1, 1.1, 0.4], "900 K": [0.98, 0.97, 0.93, 0.55]}, "highest_power_factor_over_relaxation_time_1e10_W_per_m_K2_s": {"300 K": 10, "600 K": 16, "900 K": 19}, "doping_at_that_power_factor_per_cm3": {"300 K": 7e+19, "600 K": 1e+20, "900 K": 2e+20}, "seebeck_coefficient_at_that_power_factor_microvolt_per_K": {"300 K": -173, "600 K": -180, "900 K": -186}, "gap_of_these_bands_eV": 0.84}, "ground_state": {"method": "r²SCAN", "program": "dft", "energy_above_hull_meV_per_atom": 3, "magnetic_order": "none"}, "notes_on_the_results": {"notes": ["The undoped crystal's own electrons and holes change the coefficient by 10 μV/K or more up to 10¹⁹ per cm³ at 900 K, and the second set's often at heavier doping and lower temperature too. Those values hang on the gap, and on giving electrons and holes the same relaxation time. r²SCAN usually makes a gap too narrow. HSE06 gives these bands a gap of 1.40 eV.", "The bands have a gap of 0.84 eV, against a gap of 1.28 eV without spin–orbit coupling.", "Within 0.3 eV of their bottom, the conduction bands have minima at the zone-boundary point k = (0, 0, 0.5) (one valley). Here k is in the reciprocal axes of the conventional cell. Valleys with a barrier of under 15 meV between them count as one.", "The undoped values hang on the gap, and the coefficient above all on the assumption that electrons and holes have the same relaxation time. At 600 K they hold only for a perfect crystal, since a real one's defects can outnumber so few carriers. At 300 K the gap is too wide for the sums to give them.", "The values without an axis are for grains of all orientations side by side. In so low a symmetry the axes are the conductivity's principal ones, which are found anew at each doping and temperature. It can conduct under 5% as well along the third as it does at best, so the coefficient there is of little use, and a few carriers of the other sign can set it."]}, "run_times": {"this_property": ["r²SCAN+SOC single point with band energies, 3 runs (12 atoms, 36 k-points): from 27 s (bands at 49 k-points) to 51 s (bands at 119 k-points) on 16 vCPUs (AMD EPYC), summing to 1.9 min.", "BoltzTraP2, band interpolation and Boltzmann transport (12 atoms, 8 bands, 230 irreducible k-points): 4 s on 4 vCPUs (AMD EPYC).", "BoltzTraP2, band interpolation and search for valleys (12 atoms, 8 bands, 230 irreducible k-points): 2 s on 4 vCPUs (AMD EPYC).", "Together these used 31 vCPU-minutes."]}}